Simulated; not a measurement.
{"material": "amorphous Fe₅₉P₂₃Si₁₈", "nominal_atomic_percent": {"Fe": 59.0, "P": 23.0, "Si": 18.0}, "how_its_cells_were_made": "The learned potential PET-OMat-S 1.0 cooled 4 melts of about 100 atoms (starting temperature 1400 to 1600 K) at 15 to 18 K/ps, with its pressure corrected to DFT's, to 45% of their starting temperature, and then to 300 K in a few ps. VASP, in r²SCAN at one k-point, with collinear spin from a ferromagnetic start, then relaxed each glass's atoms and volume at 0 K. So fast a quench leaves more disorder than a real glass has, and the composition may really crystallise or unmix.", "cell": "Number 2 of 3. One cell's values scatter about the glass's.", "atoms_in_the_cell": {"Fe": 58, "P": 22, "Si": 18}, "structure": {"method": "A learned potential's quench, relaxed in r²SCAN by VASP.", "cubic_cell_side_angstrom": 10.514, "positions_angstrom": {"Fe": [[8.36, 7.94, 4.86], [1.85, 1.21, 0.12], [0.35, 4.23, 3.05], [4.72, 5.92, 5.38], [4.83, 5.35, 7.89], [4.96, 9.09, 2.62], [3.11, 0.81, 2.89], [3.9, 6.41, 2.99], [9.62, 7.05, 10.36], [8.09, 1.32, 4.65], [3.91, 2.72, 0.91], [8.92, 4.45, 9.71], [6.23, 4.83, 3.91], [7.95, 0.86, 7.25], [0.35, 3.0, 8.86], [3.86, 7.82, 0.65], [9.7, 7.18, 2.59], [10.36, 2.15, 6.35], [1.71, 0.79, 7.88], [3.79, 7.89, 6.88], [10.41, 8.64, 6.73], [2.55, 8.66, 3.06], [1.19, 6.4, 3.71], [1.06, 4.85, 5.78], [6.03, 1.96, 10.39], [5.49, 0.78, 4.07], [9.21, 9.66, 9.2], [8.51, 1.74, 9.86], [10.05, 0.32, 1.01], [5.93, 9.29, 5.82], [5.66, 7.16, 9.43], [9.51, 4.89, 6.97], [5.27, 9.96, 10.16], [3.79, 10.47, 6.86], [1.85, 2.71, 4.75], [1.66, 6.75, 10.08], [9.2, 9.94, 3.28], [5.96, 6.36, 1.63], [7.22, 5.05, 7.92], [7.66, 3.48, 5.77], [1.5, 0.06, 5.19], [3.95, 2.35, 7.09], [10.24, 2.93, 0.93], [7.47, 10.39, 0.97], [6.35, 2.76, 8.11], [2.4, 4.72, 8.34], [10.42, 1.69, 3.48], [6.13, 4.54, 10.21], [7.5, 8.19, 2.44], [8.85, 7.03, 8.04], [6.43, 7.28, 7.01], [9.16, 5.51, 4.51], [2.83, 9.25, 9.18], [1.08, 8.94, 0.5], [3.8, 5.39, 0.02], [8.3, 3.38, 3.06], [2.26, 4.78, 1.8], [4.07, 3.13, 3.55]], "P": [[3.43, 6.92, 8.89], [9.18, 8.84, 1.02], [6.16, 8.38, 0.75], [7.09, 0.2, 9.17], [4.03, 8.15, 4.7], [0.38, 8.16, 8.87], [8.6, 1.44, 2.12], [7.4, 5.8, 5.72], [7.61, 6.27, 9.94], [2.79, 4.9, 4.38], [0.04, 0.89, 9.47], [3.55, 1.22, 5.04], [1.78, 2.99, 7.14], [6.45, 2.65, 3.91], [1.98, 7.03, 1.72], [10.39, 6.71, 5.86], [7.06, 9.78, 3.89], [4.83, 4.52, 1.86], [2.86, 5.95, 6.61], [5.44, 3.9, 6.24], [9.75, 3.43, 4.79], [2.01, 9.1, 6.92]], "Si": [[5.33, 9.13, 8.09], [6.12, 7.23, 3.99], [3.25, 10.05, 0.98], [1.99, 3.61, 10.34], [5.9, 1.1, 6.36], [0.01, 5.36, 1.02], [7.99, 5.65, 2.5], [5.22, 0.94, 1.81], [7.73, 3.39, 0.89], [3.81, 1.06, 9.26], [8.72, 2.93, 7.88], [8.04, 9.08, 7.08], [0.37, 8.58, 4.3], [0.28, 5.45, 8.82], [1.79, 2.47, 2.17], [9.66, 0.02, 5.66], [4.29, 3.43, 9.18], [1.09, 10.36, 2.54]]}}, "density": {"method": "The volume that VASP's r²SCAN gave after the learned potential's quench.", "known_error": "Against 31 measured amorphous metals it was 3% high on average, and its root-mean-square error in a change was 9%.", "g_per_cm3": 6.32}}